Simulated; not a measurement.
{"formula": "Fe7Co", "space_group": "P4/mmm", "property": "relaxed structure and formation energy", "method": {"name": "r²SCAN", "program": "dft", "known_error": "On magnetic metals in our tests, it missed measured formation enthalpies by 0.08 eV per atom and volumes by 2% on average. Its competing phases and elements may have used one too. Put on one zero, their energies agreed within 0.13 meV per atom in nine of ten, but about one magnetic run in fifty ended in another state."}, "notes": ["A learned potential took the relaxation's first steps, and DFT finished it. No distortion of lower symmetry was looked for, except any that an order of spins or orbitals brings, so the crystal may be unstable against one.", "The hull is built from a list of measured and predicted phases of these elements, in the same method. Most of those were relaxed by a learned potential and then loosely by DFT, which in a few left the potential's cell as it was.", "In our tests the cohesive energies of 22 transition metals missed by 0.4 eV per atom on average, and a compound carries its elements' errors in proportion.", "The states at the Fermi level are averaged over about 0.1 eV.", "A label such as Fe1 counts that element's sites, in the structure's order.", "The formation energy is relative to ferromagnetic bcc Fe and ferromagnetic fcc Co (lower in r²SCAN than its usual form).", "r²SCAN puts the magnetic metals Cr, Fe and Co too low in energy beside many of their compounds, so one that has been made can seem unstable, most of all where that element is among its competing phases. In our tests, the formation energies of CoSb, Co₂P, Zr₂Co, HfCo₂, FeGe, FeSi and Cr₃Si lay about 0.1 to 0.2 eV per atom above measured ones, but those of Pt's alloys with Cr or Fe (CrPt₃, FePt, FePt₃ and Fe₃Pt) lay about as far below.", "r²SCAN can give a metal moments that are too large, or that the real one lacks, and can choose the wrong order."], "structure": {"cell": {"a": 4.017, "c": 5.747}, "sites": [["Fe", "1a", 0, 0, 0], ["Fe", "1b", 0, 0, 0.5], ["Fe", "1c", 0.5, 0.5, 0], ["Fe", "4i", 0, 0.5, 0.2544], ["Co", "1d", 0.5, 0.5, 0.5]], "relaxed_in": "r²SCAN", "before_relaxation": {"source": "a calculated one from the Alexandria database", "space_group": "P4/mmm", "cell": {"a": 4.027, "c": 5.677}, "sites": [["Fe", "1a", 0, 0, 0], ["Fe", "1b", 0, 0, 0.5], ["Fe", "1c", 0.5, 0.5, 0], ["Fe", "4i", 0, 0.5, 0.2515], ["Co", "1d", 0.5, 0.5, 0.5]]}}, "values": {"formation_energy_eV_per_atom": -0.061, "energy_above_hull_meV_per_atom": 7, "cohesive_energy_eV_per_atom": 4.73, "band_gap_eV": 0.0, "states_at_fermi_level_per_eV_per_atom": 0.61, "unenhanced_sommerfeld_coefficient_mJ_per_K2_per_mol_of_atoms": 1.43, "density_g_per_cm3": 8.06, "volume_Å3_per_atom": 11.59, "magnetic_order": "ferromagnetic", "kind_of_order_is_decided_in_this_method": true, "net_moment_μB_per_formula_unit": 20.26, "dimensions_of_bonding": 3, "is_polar": false, "nearest_neighbours_Å": {"Fe–Co": 2.45, "Fe–Fe": 2.45}, "neighbours": {"Fe1": "14 Fe (8 at 2.48, 4 at 2.84 and 2 at 2.87 Å)", "Fe2": "10 Fe (8 at 2.45 and 2 at 2.87 Å) and 4 Co at 2.84 Å", "Fe3": "12 Fe (8 at 2.48 and 4 at 2.84 Å) and 2 Co at 2.87 Å", "Fe4": "12 Fe (6 at 2.45 to 2.48 and 6 at 2.82 to 2.92 Å) and 2 Co at 2.45 Å", "Co": "14 Fe (8 at 2.45, 4 at 2.84 and 2 at 2.87 Å)"}, "lowest_mixture_of_other_formulas": [{"formula": "Fe4Co", "space_group": "I4/mmm", "share_of_atoms": 0.625, "formation_energy_eV_per_atom": -0.109, "structure_is_from": "Alexandria"}, {"formula": "Fe", "share_of_atoms": 0.375}], "energy_above_that_mixture_meV_per_atom": 7}, "notes_on_the_results": {"notes": ["Another structure of this formula, one from the Materials Project in space group Im-3m, lies 2 meV per atom above the crystal, which counts as a tie, and has nearly the same volume."]}, "run_times": {"relaxation_and_ground_state": ["The learned potential PET-OMat, first guess at the structure, which DFT may not use (8 atoms): 11 s on 4 vCPUs (AMD EPYC).", "r²SCAN single point, 15 runs: from 8 s (8 atoms, 360 k-points, light settings) to 31 s (16 atoms, 196 k-points, spin-polarised, light settings) on 4 vCPUs (AMD EPYC), summing to 3.7 min.", "r²SCAN single point, 11 runs (16 atoms, spin-polarised): from 11 s (180 k-points, light settings) to 32 s (432 k-points) on 16 vCPUs (AMD EPYC), summing to 3.1 min.", "r²SCAN relaxation, 5 runs (spin-polarised): from 15 s (8 atoms, 392 k-points, 6 steps) to 41 s (16 atoms, 196 k-points, 7 steps) on 16 vCPUs (AMD EPYC), summing to 2.3 min.", "r²SCAN single point, 9 runs (8 atoms, 360 k-points, spin-polarised, light settings): 26 s to 4.8 min each on 4 vCPUs (AMD EPYC), summing to 28 min.", "r²SCAN relaxation (8 atoms, 392 k-points, spin-polarised, 2 steps): 25 s on 16 vCPUs (AMD EPYC).", "r²SCAN single point with band energies (8 atoms, 864 k-points, bands at 205 k-points, spin-polarised): 18 s on 16 vCPUs (AMD EPYC).", "Together these used 3.8 vCPU-hours."]}}